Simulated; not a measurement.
{"case": "F as an interstitial at the interface of SiO₂ on Si(111), abrupt model", "method": "The results below are calculated by density functional theory, and not measured. Each follows the name of its functional. The learned potential PET-MAD relaxed 332 starting structures. From its lowest, the roomiest holes and displacements of the best, r²SCAN in our DFT code (PAW, 500 eV, Gaussian smearing of 0.1 eV) relaxed 43 to 0.02 eV/Å on a shifted 3×3 k-mesh, and gave the listed sites' values on 6×6. The slab has a dipole correction. Its two ends are held, at the distance that PET-MAD's relaxation or else the clean cell gave, unless r²SCAN's stress across it was over 0.3 GPa and so reset that. HSE06, also in our DFT code, ran on the whole cell at r²SCAN's structures. Its value is its difference from r²SCAN on 3×3, added to r²SCAN's. Taking that on 2×2 instead moves the energies and shifts that are given by up to 0.02 eV. For the lower density, only each region's lowest site, and any undistorted rival of a distorted one, were relaxed again by r²SCAN in a wider cell, with spin where they had it and values on 3×3. The meshes leave a change of under about 0.03 eV between the densities unresolved. A site has spin only where a moment is given. Nothing has spin–orbit coupling.", "check_against_measurements": "This method failed its check against measurements: at Si/SiO₂, r²SCAN missed six segregation energies from silicon's interior by 0.46 eV (root mean square), binding all five donors and acceptors 0.4 to 0.5 eV too weakly, and HSE06 did no better. Four energies that involve the oxide's interior put the dopant 2.5 to 4.6 eV too high there, and five potential steps missed measured changes in the band offset, mostly at unknown densities of dopant, by 1.06 eV, against 0.64 eV for guessing no change. No measurement tested the offsets themselves, which site is lowest, or any interface but SiO₂ on Si and on SiC.", "numerical_checks": "In 13 cases at insulators, r²SCAN single points in VASP came within 0.06 eV of our DFT code's for one segregation energy each and any shift, and a finer k-mesh moved those by up to 0.03 eV. A longer search found one lower site for that energy, of N by 0.18 eV, and a form of Se in Si that only a dense sheet can take.", "limits": "This is one ordered interface at 0 K, with one dopant atom in each cell. It has no steps, dislocations, vacancies, clusters or second phases, which can dominate a real sample, and nothing tests whether so much of the dopant would dissolve.", "interface": "Calculated figures here are r²SCAN's, unless another method is named. The slab has 30 Å of Si(111), at r²SCAN's lattice constant (a = 5.444 Å), under 14 Å of SiO₂. The oxide is one small network of SiO₄ tetrahedra, of about 2.4 g/cm³ on average, which stands in for the glass but repeats with the cell. The middle of its widest cage is about 2.8 Å from the nearest atom. No bond dangles, and hydrogen closes both outer faces. The cell has four Si atoms that bond both to O and to the semiconductor, with which they are counted. They lie in one plane, and each has one O neighbour. It is from 256 networks that were annealed by switching bonds under a model of springs. Of the denser ones with this bonding, the learned potential PET-MAD picked and annealed four of low energy, and r²SCAN's energies chose among those. A real interface has many local structures, and this is only one. It was relaxed in r²SCAN with its top free, and its outer atoms at both ends are held from then on. Two dozen coolings of 3 ps with PET-MAD, which began at 700 to 1900 K, reached no lower structure (by more than 0.015 eV, once r²SCAN had relaxed the nearest).", "definitions": "The segregation energy is that of the cell with F on the lowest site found at the interface, less that with it on the lowest found in one side's interior, both as an interstitial. It is negative where the dopant prefers the interface, which reaches from about 2.8 Å under the boundary to 2.9 Å over it. The boundary is the height at which Si, below, meets SiO₂. The energies in sites count from that lowest site at the interface. Every cell is neutral and has one dopant, so in an interior too the dopants form a sheet. Its carriers can pass to the other side, 1 to 2 nm away, so that reference isn't a bulk crystal's at a set Fermi level. The shift, or potential step, is the rise that the dopant gives to the bands of SiO₂ against those of Si, from the electrostatic potential at each side's deep atoms. F was also tried in place of O or Si, with DFT only where the potential put that near the lowest. Sites that replace different atoms are compared at the chemical potentials that the crystals Si and SiO₂ set, which is the oxygen-poor limit, with silica or germania in the quartz form.", "warnings": ["Some of these results are doubtful; see the notes after them."], "dopant_density_in_1e14_per_cm2": 1.95, "segregation_energy_eV": {"from the interior of Si": {"r2SCAN": -1.33, "HSE06": -1.2}, "from the interior of SiO₂": {"r2SCAN": null, "HSE06": null}}, "potential_step_eV": {"r2SCAN": 0.18, "HSE06": 0.19}, "lowest_site_at_the_interface": {"relaxed_in": "r2SCAN", "place": "the interface", "sort": "as an interstitial", "height_over_the_boundary_A": 0.8, "neighbours": "1 Si at 1.63 Å", "largest_move_of_another_atom_A": 0.7}, "partition_energy_eV": {"inside SiO₂ less inside Si": {"r2SCAN": null, "HSE06": null}}, "at_a_lower_density_in_r2SCAN": {"dopant_density_in_1e14_per_cm2": 0.49, "segregation_energy_eV": {"from the interior of Si": -1.3, "from the interior of SiO₂": null}, "potential_step_eV": 0.07, "neighbours_at_the_interface": "1 Si at 1.65 Å"}, "over_all_sorts_of_site_in_r2SCAN": {"lowest_sort": {"at the interface": "in place of O", "inside Si": "as an interstitial"}, "segregation_energy_eV": {"from the interior of Si": -2.0}, "potential_step_eV": -0.32}, "sites": [{"relaxed_in": "r2SCAN", "place": "the interior of Si", "sort": "as an interstitial", "height_over_the_boundary_A": -12.2, "neighbours": "2 Si at 1.77 to 1.78 Å", "counts_as_the_interface": false, "energy_eV": {"r2SCAN": 1.33, "HSE06": 1.2}}, {"relaxed_in": "r2SCAN", "place": "the interface", "sort": "as an interstitial", "height_over_the_boundary_A": 0.5, "neighbours": "1 Si at 1.63 Å", "counts_as_the_interface": true, "energy_eV": {"r2SCAN": 0.27}, "potential_step_eV": {"r2SCAN": 0.19}}, {"relaxed_in": "r2SCAN", "place": "the interface", "sort": "as an interstitial", "height_over_the_boundary_A": 0.6, "neighbours": "1 Si at 1.64 Å", "largest_move_of_another_atom_A": 0.7, "counts_as_the_interface": true, "energy_eV": {"r2SCAN": 0.22}, "potential_step_eV": {"r2SCAN": 0.16}}, {"relaxed_in": "r2SCAN", "place": "the interface", "sort": "as an interstitial", "height_over_the_boundary_A": 0.7, "neighbours": "1 Si at 1.63 Å", "largest_move_of_another_atom_A": 0.7, "counts_as_the_interface": true, "energy_eV": {"r2SCAN": 0.05, "HSE06": 0.05}, "potential_step_eV": {"r2SCAN": 0.17, "HSE06": 0.18}}, {"relaxed_in": "r2SCAN", "place": "the interface", "sort": "as an interstitial", "height_over_the_boundary_A": 0.8, "neighbours": "1 Si at 1.63 Å", "largest_move_of_another_atom_A": 0.7, "counts_as_the_interface": true, "energy_eV": {"r2SCAN": 0.0, "HSE06": 0.0}, "potential_step_eV": {"r2SCAN": 0.18, "HSE06": 0.19}}, {"relaxed_in": "r2SCAN", "place": "the interface", "sort": "in place of O", "height_over_the_boundary_A": 1.4, "neighbours": "1 Si at 1.59 Å", "replaces_atom": 113, "moved_off_that_site_A": 0.6, "moment_muB": {"r2SCAN": 1.0}, "counts_as_the_interface": true, "energy_eV": {"r2SCAN": -0.61}, "potential_step_eV": {"r2SCAN": -0.36}}, {"relaxed_in": "r2SCAN", "place": "the interface", "sort": "in place of O", "height_over_the_boundary_A": 1.4, "neighbours": "1 Si at 1.59 Å", "replaces_atom": 125, "moved_off_that_site_A": 0.6, "moment_muB": {"r2SCAN": 1.0}, "counts_as_the_interface": true, "energy_eV": {"r2SCAN": -0.66, "HSE06": -0.8}, "potential_step_eV": {"r2SCAN": -0.32, "HSE06": -0.34}}, {"relaxed_in": "r2SCAN", "place": "the interior of SiO₂", "sort": "as an interstitial", "height_over_the_boundary_A": 4.9, "neighbours": "1 Si at 1.72 Å", "moment_muB": {"r2SCAN": 0.5}, "counts_as_the_interface": false, "energy_eV": {"r2SCAN": 2.77}, "raises_the_upper_ends_levels_against_the_lowers_by_eV": {"r2SCAN": 2.6}}, {"relaxed_in": "r2SCAN", "place": "the interior of SiO₂", "sort": "in place of O", "height_over_the_boundary_A": 6.4, "neighbours": "1 Si at 1.59 Å", "replaces_atom": 118, "moved_off_that_site_A": 0.8, "moment_muB": {"r2SCAN": 1.0}, "counts_as_the_interface": false, "energy_eV": {"r2SCAN": 0.68}, "raises_the_upper_ends_levels_against_the_lowers_by_eV": {"r2SCAN": -0.2}}, {"relaxed_in": "r2SCAN", "place": "the interior of SiO₂", "sort": "as an interstitial", "height_over_the_boundary_A": 7.9, "neighbours": "1 Si at 1.68 Å", "moment_muB": {"r2SCAN": 0.6}, "counts_as_the_interface": false, "energy_eV": {"r2SCAN": 2.8}, "raises_the_upper_ends_levels_against_the_lowers_by_eV": {"r2SCAN": 2.48}}], "change_in_an_electrons_potential_energy": {"about": "In r²SCAN, with the dopant on that lowest site: the median over the other atoms in slices of 4 Å, against the deep atoms of Si.", "height_over_the_boundary_A": [-29, -26, -22, -18, -14, -11, -6, -2, 2, 6, 10, 13], "eV": [0.0, 0.0, 0.0, 0.0, 0.0, 0.0, 0.0, 0.01, 0.14, 0.17, 0.18, 0.18]}, "why_null": ["For r²SCAN's segregation energy from SiO₂, HSE06's segregation energy from SiO₂, r²SCAN's partition energy, HSE06's partition energy and the lower density's energy from SiO₂: inside SiO₂ the dopant trades charge with Si, so that its energy there is largely that of charging the slab, and depends on its depth."], "structures": {"about": "Cartesian positions in Å, both relaxed in r²SCAN. The doped one has the lowest site at the interface, and began with the dopant in a hole of the clean one. Atoms count from 1.", "cell": [[7.6995, 0.0, 0.0], [-3.8497, 6.668, 0.0], [0.0, 0.0, 59.3645]], "boundary_z": 37.83, "held_atoms": [73, 74, 75, 76, 77, 78, 79, 80, 81, 82, 83, 84, 85, 87, 95, 97, 102, 103, 104, 105, 106, 133, 135, 136, 137], "clean": ["Si -0.003 0.026 36.989", "Si 1.909 3.301 36.971", "Si -1.857 3.451 37.050", "Si -0.095 6.568 37.022", "Si 0.038 4.425 36.076", "Si 3.847 4.451 36.265", "Si 5.708 1.147 36.424", "Si 1.915 1.099 36.168", "Si 0.008 4.441 33.764", "Si 3.843 4.448 33.896", "Si 5.740 1.131 33.997", "Si 1.921 1.112 33.829", "Si 3.852 2.231 33.096", "Si 1.938 5.596 33.103", "Si -1.942 5.554 33.063", "Si -0.036 2.196 33.088", "Si 3.852 2.227 30.738", "Si 1.931 5.580 30.741", "Si -1.939 5.557 30.711", "Si -0.023 2.209 30.729", "Si 7.694 0.002 29.917", "Si 1.913 3.341 29.978", "Si 5.767 3.334 29.932", "Si 3.845 0.005 29.950", "Si 7.693 0.003 27.568", "Si 1.916 3.339 27.609", "Si 5.768 3.335 27.578", "Si 3.845 0.004 27.591", "Si -0.004 4.449 26.805", "Si 3.838 4.444 26.799", "Si 5.766 1.114 26.792", "Si 1.921 1.120 26.804", "Si -0.004 4.448 24.446", "Si 3.841 4.445 24.442", "Si 5.767 1.114 24.437", "Si 1.921 1.117 24.445", "Si 3.843 2.225 23.651", "Si 1.918 5.559 23.653", "Si -1.931 5.560 23.663", "Si -0.005 2.226 23.657", "Si 3.845 2.225 21.294", "Si 1.920 5.558 21.296", "Si -1.930 5.559 21.303", "Si -0.004 2.225 21.299", "Si -0.004 0.002 20.513", "Si 1.919 3.336 20.510", "Si -1.929 3.337 20.513", "Si 3.844 0.002 20.512", "Si -0.003 0.002 18.155", "Si 1.921 3.336 18.153", "Si -1.928 3.336 18.155", "Si 3.845 0.001 18.154", "Si -0.004 4.447 17.367", "Si 3.846 4.447 17.368", "Si 5.771 1.113 17.369", "Si 1.921 1.113 17.367", "Si -0.003 4.447 15.009", "Si 3.847 4.447 15.010", "Si 5.772 1.113 15.011", "Si 1.922 1.113 15.010", "Si 3.847 2.224 14.224", "Si 1.922 5.558 14.224", "Si -1.928 5.558 14.223", "Si -0.003 2.224 14.224", "Si 3.848 2.223 11.867", "Si 1.923 5.558 11.867", "Si -1.927 5.557 11.866", "Si -0.002 2.223 11.867", "Si 7.698 0.001 11.080", "Si 1.923 3.335 11.080", "Si 5.773 3.335 11.080", "Si 3.848 0.001 11.080", "Si 0.000 0.000 8.728", "Si 1.925 3.334 8.728", "Si -1.925 3.334 8.728", "Si 3.850 0.000 8.728", "Si 0.000 4.445 7.942", "Si 3.850 4.445 7.942", "Si 5.775 1.111 7.942", "Si 1.925 1.111 7.942", "H 0.000 4.445 6.457", "H 3.850 4.445 6.457", "H 5.775 1.111 6.457", "H 1.925 1.111 6.457", "Si 2.287 1.168 51.659", "Si 2.491 3.436 44.731", "Si 1.581 5.508 50.801", "Si 3.311 1.171 46.487", "Si -0.495 3.458 43.922", "Si 3.984 6.159 40.111", "Si -1.504 6.296 43.937", "Si 6.313 1.844 46.240", "Si -1.431 3.344 48.886", "Si 3.271 2.044 42.216", "Si -0.104 3.111 51.699", "Si 1.782 3.826 40.104", "Si 3.868 3.603 50.452", "Si -0.815 6.386 49.168", "Si 3.232 6.323 44.504", "Si -0.975 5.029 39.561", "Si 6.200 1.301 42.102", "H -1.187 3.105 52.683", "H 4.755 4.374 51.335", "H 2.774 0.407 52.812", "H 2.295 6.449 51.670", "O 2.065 0.166 50.391", "O 0.715 6.342 49.714", "O -0.356 0.714 45.705", "O -2.202 5.630 40.468", "O 1.002 3.012 44.299", "O 2.234 2.674 41.144", "O 4.702 1.626 41.550", "O -0.373 6.230 38.627", "O 2.866 2.672 46.100", "O 1.775 3.212 38.610", "O 2.524 5.002 45.069", "O -0.909 2.472 47.642", "O 3.476 3.057 43.483", "O 0.186 0.079 38.617", "O 0.293 4.436 40.406", "O 2.616 4.533 50.013", "O 2.847 0.781 47.976", "O -1.190 4.918 48.621", "O -3.062 5.897 43.852", "O -1.621 3.825 38.657", "O -0.893 2.714 42.561", "O -0.567 5.029 43.649", "O 2.921 4.956 40.202", "O 2.675 0.153 45.421", "O 4.912 1.086 46.415", "O 6.100 0.307 43.385", "O -1.481 3.035 45.142", "O 0.621 4.569 51.729", "O 2.603 0.710 42.792", "O 3.382 2.294 51.261", "O 0.907 1.902 52.067", "O -0.637 2.844 50.195", "O 4.677 3.134 49.123", "O 7.243 0.670 41.044"], "doped": ["Si -0.001 0.015 36.996", "Si 1.787 3.295 36.987", "Si -2.375 3.136 37.548", "Si -0.108 6.538 37.007", "Si -0.066 4.390 36.079", "Si 3.787 4.443 36.298", "Si 5.730 1.099 36.351", "Si 1.912 1.094 36.175", "Si 0.000 4.430 33.778", "Si 3.858 4.427 33.927", "Si 5.756 1.124 33.959", "Si 1.922 1.104 33.836", "Si 3.853 2.220 33.096", "Si 1.952 5.575 33.117", "Si -1.941 5.546 33.064", "Si -0.021 2.193 33.069", "Si 3.854 2.221 30.738", "Si 1.936 5.563 30.749", "Si -1.941 5.549 30.713", "Si -0.014 2.202 30.717", "Si 7.694 -0.008 29.915", "Si 1.920 3.332 29.966", "Si 5.770 3.327 29.931", "Si 3.850 -0.006 29.959", "Si 7.695 -0.007 27.566", "Si 1.922 3.331 27.601", "Si 5.770 3.328 27.577", "Si 3.849 -0.005 27.596", "Si -0.001 4.441 26.804", "Si 3.843 4.436 26.794", "Si 5.768 1.106 26.793", "Si 1.926 1.110 26.805", "Si -0.001 4.442 24.445", "Si 3.845 4.438 24.438", "Si 5.769 1.107 24.437", "Si 1.924 1.109 24.446", "Si 3.846 2.218 23.650", "Si 1.921 5.552 23.653", "Si -1.928 5.553 23.660", "Si -0.003 2.219 23.659", "Si 3.846 2.219 21.294", "Si 1.921 5.553 21.296", "Si -1.927 5.554 21.301", "Si -0.002 2.219 21.300", "Si -0.003 -0.003 20.513", "Si 1.921 3.331 20.510", "Si -1.927 3.332 20.513", "Si 3.846 -0.004 20.510", "Si -0.002 -0.002 18.155", "Si 1.922 3.332 18.152", "Si -1.927 3.332 18.154", "Si 3.847 -0.003 18.153", "Si -0.003 4.443 17.366", "Si 3.847 4.443 17.368", "Si 5.772 1.109 17.368", "Si 1.922 1.109 17.367", "Si -0.002 4.444 15.009", "Si 3.848 4.444 15.010", "Si 5.773 1.110 15.010", "Si 1.923 1.110 15.009", "Si 3.847 2.222 14.224", "Si 1.923 5.556 14.224", "Si -1.927 5.556 14.223", "Si -0.002 2.222 14.223", "Si 3.849 2.222 11.867", "Si 1.924 5.556 11.867", "Si -1.926 5.556 11.866", "Si -0.001 2.222 11.866", "Si 7.698 0.000 11.080", "Si 1.923 3.334 11.080", "Si 5.773 3.334 11.080", "Si 3.848 0.000 11.080", "Si 0.000 0.000 8.728", "Si 1.925 3.334 8.728", "Si -1.925 3.334 8.728", "Si 3.850 0.000 8.728", "Si 0.000 4.445 7.942", "Si 3.850 4.445 7.942", "Si 5.775 1.111 7.942", "Si 1.925 1.111 7.942", "H 0.000 4.445 6.457", "H 3.850 4.445 6.457", "H 5.775 1.111 6.457", "H 1.925 1.111 6.457", "Si 2.287 1.168 51.659", "Si 2.494 3.434 44.731", "Si 1.581 5.508 50.801", "Si 3.317 1.164 46.484", "Si -0.493 3.454 43.912", "Si 4.011 6.165 40.099", "Si -1.503 6.293 43.935", "Si 6.318 1.845 46.239", "Si -1.431 3.345 48.886", "Si 3.271 2.044 42.214", "Si -0.104 3.111 51.699", "Si 1.802 3.845 40.109", "Si 3.868 3.603 50.452", "Si -0.814 6.386 49.168", "Si 3.237 6.319 44.517", "Si -0.881 5.098 39.585", "Si 6.200 1.285 42.113", "H -1.187 3.105 52.683", "H 4.755 4.374 51.335", "H 2.774 0.407 52.812", "H 2.295 6.449 51.670", "O 2.065 0.166 50.391", "O 0.715 6.342 49.715", "O -0.347 0.713 45.714", "O -2.159 5.671 40.433", "O 1.004 3.018 44.299", "O 2.240 2.679 41.138", "O 4.703 1.610 41.568", "O -0.290 6.282 38.631", "O 2.868 2.661 46.095", "O 1.634 3.257 38.616", "O 2.533 4.998 45.085", "O -0.908 2.479 47.639", "O 3.475 3.062 43.478", "O 0.181 0.127 38.618", "O 0.365 4.545 40.484", "O 2.616 4.533 50.013", "O 2.849 0.778 47.974", "O -1.191 4.918 48.623", "O -3.061 5.892 43.858", "O -1.395 3.878 38.637", "O -0.878 2.697 42.553", "O -0.575 5.023 43.631", "O 3.006 4.913 40.136", "O 2.689 0.139 45.419", "O 4.919 1.084 46.416", "O 6.099 0.302 43.403", "O -1.479 3.029 45.132", "O 0.621 4.569 51.729", "O 2.589 0.716 42.794", "O 3.382 2.294 51.261", "O 0.907 1.902 52.067", "O -0.637 2.844 50.195", "O 4.677 3.133 49.123", "O 7.233 0.631 41.058", "F 4.302 2.446 38.613"]}, "notes_on_the_results": {"warnings": ["At the interface r²SCAN puts F 0.66 eV lower in place of O, so the main values aren't those of its lowest site.", "The doped cell has a partly filled band. So its step includes the band bending in Si by any carriers that balance the dopant's charge, and isn't a change in the band offset."]}, "run_times": ["r²SCAN relaxation in our DFT code, 64 runs (139 to 140 atoms): 63 to 1,048 s each on 16 vCPUs (AMD EPYC).", "search of the dopant's sites with the learned potential PET-MAD (139 atoms): 1,036 s on 16 vCPUs (AMD EPYC).", "r²SCAN single point in our DFT code, 19 runs (2 to 140 atoms): 4 to 273 s each on 16 vCPUs (AMD EPYC).", "r²SCAN single point in our DFT code, 11 runs (139 to 557 atoms): 184 to 632 s each on 32 vCPUs (AMD EPYC).", "HSE06 single point in our DFT code, 11 runs (2 to 140 atoms): 7 to 217 s each on 16 vCPUs (AMD EPYC).", "HSE06 single point in our DFT code (139 atoms): 175 s on 32 vCPUs (AMD EPYC).", "r²SCAN relaxation in our DFT code, 3 runs (556 to 557 atoms): 221 to 741 s each on 32 vCPUs (AMD EPYC).", "r²SCAN band edges of a bulk crystal in our DFT code, 2 runs (2 atoms): 4 to 5 s each on 16 vCPUs (AMD EPYC).", "HSE06 band edges of a bulk crystal in our DFT code (2 atoms): 6 s on 16 vCPUs (AMD EPYC)."]}